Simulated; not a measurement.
{"formula": "Mg", "space_group": "P6_3/mmc", "property": "the optical frequencies, with the atoms that move in each", "method": {"name": "lattice dynamics at Γ, starting from the crystal as relaxed in r²SCAN+D4", "program": "our DFT code", "run_in": "r²SCAN+D4", "as_run": ["Our DFT code calculated the vibrations at Γ from displacements in r²SCAN+D4, for the relaxed crystal."], "in_general": "The harmonic frequencies at the zone centre of the primitive cell are calculated in the ground state's own method and magnetic order, for a metal or an insulator. They leave out the longitudinal shift, anharmonicity and the rest of the zone, so they can't show that a crystal is stable. Against 15 or more crystals' measurements, r²SCAN's and HSE06's highest frequency was typically 2 or 3% off, more if soft. Our DFT code gives the force constants, or VASP the forces on displaced atoms, from which our own scripts take them. The scripts impose the crystal's symmetry and the acoustic sum rule, and find the modes."}, "notes": ["Our DFT code calculated the vibrations at Γ from displacements in r²SCAN+D4, for the relaxed crystal."], "structure": {"cell": {"a": 3.175, "c": 5.147}, "sites": [["Mg", "2c", "1/3", "2/3", 0.25]], "relaxed_in": "r²SCAN+D4", "starting_structure": "a measured one from the Crystallography Open Database"}, "values": {"lowest_optical_vibration_at_Γ_in_cm⁻¹": 135, "highest_vibration_at_Γ_without_the_longitudinal_shift_in_cm⁻¹": 266}, "notes_on_the_results": {"notes": ["Optical vibrations at Γ in cm⁻¹: 135 (×2), 266.", "The root mean square of all the frequencies at Γ, with the three acoustic ones as zero, is 134 cm⁻¹."]}, "run_times": {"this_calculation": ["Our DFT code, r²SCAN+D4 finite-difference Γ-point phonons with their ground state (2 atoms, 5,733 k-points): 8 s on 16 vCPUs (AMD EPYC)."]}}